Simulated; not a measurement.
{"formula": "Ba4GeBi", "space_group": "C2/c", "property": "magnetic ground state among collinear orders", "method": {"name": "r²SCAN", "program": "dft", "known_error": "On metals with no moment on V to Ni or in an f shell in our tests, it told rightly whether a magnet has a net moment or is an antiferromagnet in 4 of 7, gave moments to 7 of 18 that have no magnetic order, and made weak magnets' moments several times too large. Its competing phases and elements may have used any of our builds. Put on one zero, their energies agreed within 0.13 meV per atom in nine of ten, but about one magnetic run in fifty ended in another state."}, "notes": ["The moments are spins alone, and a site's is that within a sphere whose radius is about 0.4 of its atom's shortest bond.", "A label such as Ba1 counts that element's sites, in the structure's order.", "The values with spin–orbit coupling rest on a further run, with no atom moved and the spins started along c. All the others leave it out."], "caution": "Some of these results are doubtful; see the notes after them.", "structure": {"cell": {"a": 10.776, "b": 15.216, "c": 7.972, "beta": 123.26}, "sites": [["Ba", "8f", 0.1134, 0.1708, 0.0835], ["Ba", "8f", 0.212, 0.4399, 0.2851], ["Ge", "4e", 0, 0.999, 0.25], ["Bi", "4e", 0, 0.6356, 0.25]], "relaxed_in": "r²SCAN", "starting_structure": "a calculated one from the Alexandria database"}, "values": {"magnetic_order": "ferromagnetic", "kind_of_order_is_decided_in_this_method": true, "net_moment_μB_per_formula_unit": 0.89, "magnetisation_T": 0.038, "site_moments_μB": {"Ba1": 0.04, "Ba2": 0.03}, "spin_polarisation_at_fermi_level_percent": -34, "with_spin_orbit": {"net_spin_moment_μB_per_formula_unit": 0.88}, "without_it_on_the_same_k_points": {"net_spin_moment_μB_per_formula_unit": 0.88}, "list_of_orders": [{"order": "parallel spins", "energy_meV_per_magnetic_atom": 0}, {"order": "no moments", "energy_meV_per_magnetic_atom": 11.6}]}, "ground_state": {"method": "r²SCAN", "program": "dft", "energy_above_hull_meV_per_atom": 70}, "notes_on_the_results": {"notes": ["By their coarse meshes of k-points, the list's energies can be several meV off.", "The polarisation is averaged over about 0.1 eV, and is negative since it favours the minority spin.", "DFT often gives a metal weak moments that the real one lacks, so this one's may not be real.", "This is the lowest state found from eight collinear starts. The list's distances and energies, per Ba or Ge or Bi atom, are from rougher runs with fewer k-points, on the structure relaxed from parallel spins. With the two compared states relaxed and with the full k-points, the best other state lies 10.2 meV per Ba or Ge or Bi atom higher. Most of the moment lies outside the spheres of the atoms that count as magnetic, so these energies aren't couplings between those atoms' spins."]}}